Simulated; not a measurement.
{"formula": "YNi6Sn6", "space_group": "Immm", "property": "Bader charges", "method": {"name": "r²SCAN, with Bader's analysis of the density", "program": "our DFT code", "known_error": "In our tests on over 100 crystals, our DFT code's and VASP's mean charges of an element differed by 0.01 e in the median, and by about 0.3 e at most, in perchlorates, where our DFT code's match a calculation with all the electrons."}, "notes": ["Sites are numbered by element in the order of the structure's list, and are given only where an element's atoms differ by 0.05 e or more.", "A Bader charge is not an oxidation state: in a salt it's usually smaller, and in an alloy it also counts how the atoms share the space.", "Our own script averages the atoms' charges, and gives any maximum of the density on a bond between two like atoms of a non-metal or metalloid to those atoms.", "Electrons between the atoms, as in an electride, count as an atom's unless the density has a maximum there.", "The values leave out spin–orbit coupling."], "values": {"mean_charges_e": {"Y": 1.54, "Ni": -0.31, "Sn": 0.05}, "charges_of_unlike_sites_e": {"Sn1": 0.02, "Sn2": 0.18, "Sn3": -0.03}, "mean_basin_volumes_Å3": {"Y": 15.1, "Ni": 13.5, "Sn": 19.9}}, "structure": {"cell": {"a": 5.42, "b": 8.561, "c": 9.295}, "sites": [["Y", "2a", 0, 0, 0], ["Ni", "4h", 0, 0.2489, 0.5], ["Ni", "8k", 0.25, 0.25, 0.25], ["Sn", "4g", 0, 0.3367, 0], ["Sn", "4i", 0, 0, 0.3357], ["Sn", "4j", 0.5, 0, 0.1677]], "relaxed_in": "r²SCAN", "starting_structure": "a calculated one from the Alexandria database"}, "ground_state": {"method": "r²SCAN", "program": "our DFT code", "energy_above_hull_meV_per_atom": 78, "magnetic_order": "none"}, "run_times": {"this_property": ["Our DFT code, r²SCAN single point with Bader charges (13 atoms, 500 k-points): 27 s on 16 vCPUs (Intel Xeon)."]}}